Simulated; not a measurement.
{"formula": "Al2O3", "space_group": "R-3c", "property": "point defect", "of": {"defect": "Re on Al's site"}, "method": {"name": "DD-RSH-CAM supercell at one k-point, with the atoms relaxed from where r²SCAN left them after a search in PBEsol, and corrected for its size, with r²SCAN's changes of energy in a larger supercell of 190 atoms", "program": "VASP 6.6.1, with our DFT code for the band gap and the permittivities, and pydefect 0.10.1 for the correction", "known_error": "Only four levels of V to Ni in semiconductors were checked, which were 0.5 eV from measured ones on average and up to 1.2; those tests had no larger supercell, no relaxation in the hybrid and no 4d or 5d guest. This method failed a later check on impurities of many sorts, though it would have passed without the cases in Ge. It missed 6 of 24 measured levels, and we allowed at most a fifth. With each missed one put at a band edge, it was off by 19% of the gap on average, and a guess of mid-gap by 28%. That leaves out 82 more, which it hadn't settled or hadn't been run for. Of the 17 in hosts other than Ge it missed 3, and was off by 14%, against that guess's 25%."}, "notes": ["Charges from +4 to −2 were calculated, in a supercell of 80 atoms whose images lie 9.5 Å apart. There, at one mean-value k-point, away from Γ, VASP relaxed 33 defect structures with PBEsol, and then, with r²SCAN, the best at each charge that the defect held. A relaxation stops, often at its first step in the second functional, once it is predicted to gain under 4 meV more in the first or 8 meV in the second, and that gain is counted. One that runs out of steps may have up to 50 meV left. The size correction (after Kumagai and Oba) uses a static permittivity of 9.3 to 11.3 by axis.", "Spin–orbit coupling is left out, though it is strong in the 5d shell of Re, so any level or spin that involves that shell is less sure.", "The remaining notes are on the crystal's structure and ground state.", "The gap in r²SCAN is typically 20 to 30% too narrow, by our tests."], "caution": "Some of these results are doubtful; see the notes after them.", "structure": {"cell": {"a": 4.759, "c": 12.995}, "sites": [["Al", "12c", 0, 0, 0.1481], ["O", "18e", 0.3064, 0, 0.25]], "relaxed_in": "r²SCAN", "starting_structure": "a measured one from the Crystallography Open Database"}, "values": {"stable_charges": null, "transition_levels": null}, "ground_state": {"method": "r²SCAN", "program": "our DFT code", "energy_above_hull_meV_per_atom": 0, "magnetic_order": "none"}, "notes_on_the_results": {"notes": ["VASP then relaxed the perfect cell and seven of the defect's structures in DD-RSH-CAM, on the same lattice. The perfect cell's atoms hardly moved. The valence-band top is the perfect cell's highest level, moved by r²SCAN's step from its k-point to the true top. The gap of 10.05 eV is DD-RSH-CAM's by our DFT code on r²SCAN's structure, less the 0.01 eV by which relaxing narrowed it at the cell's k-point. DD-RSH-CAM's share of exact exchange falls from 100% at short range to 33% at long range, which is the inverse of the crystal's electronic permittivity, and is half way between at 0.3 Å.", "With r²SCAN, VASP also relaxed the states that are stable or nearly so in a larger supercell, of 190 atoms whose images lie 12.7 Å apart, and corrected them likewise. That changed their energies by −0.10 eV at +4, −0.05 eV at +3, 0.00 eV at +2, +0.01 eV at +1, −0.04 eV at 0, −0.09 eV at −1 and −0.24 eV at −2. DD-RSH-CAM wasn't run in that cell, and its energies at those charges are given the same changes. A still larger cell might move a level by up to as much again, either way.", "Its levels in DD-RSH-CAM aren't settled, since not every run finished soundly.", "Counting from the valence-band top, the study from r²SCAN's energies, in HSE06's gap of 8.1 eV, has (+4/+3) at 0.72 eV; (+3/+2) at 1.28 eV; (+2/+1) at 2.08 eV; (+1/0) at 4.81 eV; (0/−1) at 6.10 eV; (−1/−2) at 7.16 eV. That puts (+4/+3) 7.37 eV, (+3/+2) 6.81 eV, (+2/+1) 6.01 eV, (+1/0) 3.28 eV, (0/−1) 1.99 eV and (−1/−2) 0.94 eV below HSE06's conduction-band bottom.", "These further numbers aren't settled. By DD-RSH-CAM's own states, at +4, 0 and −2, (+4/0) lies 2.85 eV above the valence-band top, and (0/−2) lies 2.17 eV below the conduction-band bottom.", "This defect has settled charges or levels only in r²SCAN, so no other functional confirms them.", "Across a series of dopants on Al's site in this crystal, r²SCAN, HSE06 and DD-RSH-CAM agree on the trend of the levels that all three give as values. Among 5 dopants, 13 pairs of those levels have the same charges and lie at least 5% of the gap apart in some functional, and all three put 13 of these pairs in the same order. That leaves out any level that one of them doesn't settle, on which they may agree less. On whether a dopant can turn positive, negative, both or neither anywhere in the gap, they agree for 6 of the 6 whose stable charges all three give."]}, "run_times": {"this_property": ["Our DFT code, r²SCAN DFPT permittivity and Born charges with their ground state (10 atoms, 100 k-points, further k-points of its own for the field's response): 6 s on 4 vCPUs (AMD EPYC 9R45).", "Our DFT code, RPA@r²SCAN dielectric matrix at one q-point with its ground state (10 atoms, 9 k-points, 763 empty bands, 150 eV screening cutoff): 12 s on 4 vCPUs (Intel Xeon).", "Our DFT code, DD-RSH-CAM single point (10 atoms, 4×4×4 k-mesh): 7 s on 16 vCPUs (AMD EPYC).", "Our DFT code, DD-RSH-CAM's screened stand-in single point with band energies (10 atoms, 4×4×4 k-mesh, bands at 1 k-point): 6 s on 16 vCPUs (AMD EPYC).", "Our DFT code, r²SCAN single point (10 atoms, 100 k-points): 6 s on 4 vCPUs (Intel Xeon).", "Our DFT code, HSE06 single point with band energies (10 atoms, 4×4×4 k-mesh, bands at 1 k-point): 9 s on 16 vCPUs (AMD EPYC).", "Our DFT code, r²SCAN single point with band energies (10 atoms, 6×6×6 k-mesh, bands at 4 k-points): 5 s on 4 vCPUs (Intel Xeon).", "Our DFT code, r²SCAN DFPT Γ-point phonons, permittivity and Born charges with their ground state (10 atoms, 100 k-points, further k-points of its own for the field's response): 9 s on 16 vCPUs (AMD EPYC).", "pydefect, finite-size charge corrections, 39 runs: 1 to 4 s each on 4 vCPUs, summing to 90 s.", "Its runs, timed or not, include those on the perfect crystal, and the semilocal search for the defect's structures."]}}